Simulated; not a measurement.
{"formula": "CsNaSeO4", "space_group": "P6_3", "property": "refractive index and optical absorption", "method": {"name": "r²SCAN by independent particles, moved to HSE06's gap, without excitons, local fields, phonons or spin–orbit coupling", "program": "dft", "known_error": "In our tests on 54 crystals with direct gaps over 1.2 eV, it missed the refractive index measured below the gap by 3% on average, while Abbe numbers were about a quarter too high, and absorption near the edge was often only half the measured."}, "notes": ["The remaining notes are on the crystal's structure and ground state.", "The gap in r²SCAN is typically 20 to 30% too narrow, by our tests."], "values": {"refractive_index_at_long_wavelengths": 1.55, "electronic_permittivity": 2.4, "refractive_index_at_589_nm": 1.56, "refractive_index_at_589_nm_by_polarisation": {"across c": 1.57, "along c": 1.56}, "birefringence_at_long_wavelengths": 0.005, "birefringence_at_589_nm": 0.005, "abbe_number": 57, "onset_of_direct_absorption_at_1_per_μm_eV": 6.84, "onset_above_band_gap_eV": 0.97, "onset_of_direct_absorption_at_10_per_μm_eV": 7.13, "direct_absorption_at_589_nm_per_μm": 0, "efficiency_of_an_ideal_solar_cell_0.5_μm_thick_by_direct_absorption_percent": 0.0}, "structure": {"cell": {"a": 5.803, "c": 9.806}, "sites": [["Cs", "2a", 0, 0, 0], ["Na", "2b", "1/3", "2/3", 0.1939], ["Se", "2b", "1/3", "2/3", 0.799], ["O", "2b", "1/3", "2/3", 0.9669], ["O", "6c", 0.0734, 0.3902, 0.7447]], "relaxed_in": "r²SCAN", "starting_structure": "a calculated one from the Open Quantum Materials Database"}, "ground_state": {"method": "r²SCAN", "program": "dft", "energy_above_hull_meV_per_atom": 20, "magnetic_order": "none"}, "notes_on_the_results": {"notes": ["Every transition is moved up by 1.20 eV, which makes the least direct gap 5.92 eV, as in HSE06. The band gap in HSE06 is 5.86 eV, and without phonons nothing is absorbed between the two.", "The transition across r²SCAN's least direct gap, at Γ, is forbidden or nearly so: its Kane energy 2|p|²/m is under 0.01 eV. The first transition at that point whose mean Kane energy is 1 eV or more lies 0.96 eV higher.", "Direct absorption that is under 1 per μm, but can still matter in a thick piece, begins at the least direct gap of 5.92 eV.", "The polarisations' onsets lie close together: their spread, from where one reaches 1 per μm to where all do, is 0.05 eV.", "Up to 13 eV, the mean ε₂, smoothed by 0.1 eV, has peaks of 3.9 at 8.5 eV, 2.0 at 9.8 eV and 2.8 at 12.0 eV.", "The onsets share the error of HSE06's gap. In our tests on crystals other than halides to which it gave 4 to 6 eV, HSE06 missed 14 measured band gaps by 0.4 eV on average, nearly always too narrow, and 28 edges of absorption by as much, either way."]}, "run_times": {"this_property": ["HSE06 single point with band energies (14 atoms, 32 k-points, bands at 3 k-points): 25 s on 16 vCPUs (Intel Xeon).", "r²SCAN single point with independent-particle optics (14 atoms, 75 k-points, 113 bands, k·p interpolation between the k-points): 60 s on 4 vCPUs (Intel Xeon).", "r²SCAN single point with independent-particle optics (14 atoms, 75 k-points, 1 k-point for the optics, 33 empty bands): 19 s on 4 vCPUs (Intel Xeon).", "Together these used 12 vCPU-minutes."]}}